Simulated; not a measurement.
{"formula": "Zn2SnO4", "space_group": "Imma", "property": "point defect", "of": {"defect": "Co on Sn's site"}, "method": {"name": "r²SCAN supercell at one k-point, searched from several starting structures in PBEsol, corrected for its size, and set against HSE06's band edges", "program": "VASP 6.6.1, with our DFT code for the band edges and the permittivity, and pydefect 0.10.1 for the correction", "known_error": "Twenty-nine levels of Ti to Cu, nearly all in tetrahedral semiconductors, were 0.2 eV from measured ones on average, but both in gaps of over 3.5 eV were 0.8 too high; formation energies were 0.5 eV off for Schottky and Frenkel pairs, nearly all in halides, and a like calculation of neutral oxygen vacancies was 0.8 eV off."}, "notes": ["Charges from +1 to −3 were calculated, in a supercell of 84 atoms whose images lie 10.5 Å apart. There, at one mean-value k-point, away from Γ, VASP relaxed 22 defect structures with PBEsol, and then, with r²SCAN, the best at each charge that the defect held. A relaxation stops, often at its first step in the second functional, once it is predicted to gain under 4 meV more in the first or 8 meV in the second, and that gain is counted. One that runs out of steps may have up to 50 meV left. The size correction (after Kumagai and Oba) uses a static permittivity of 10.7 to 11.2 by axis.", "The remaining notes are on the crystal's structure and ground state.", "The gap of an oxide of Zn, Cd, In or tetravalent Sn in r²SCAN is often half the real one."], "caution": "Some of these results are doubtful; see the notes after them.", "structure": {"cell": {"a": 5.996, "b": 6.236, "c": 8.672}, "sites": [["Zn", "4c", 0.25, 0.25, 0.25], ["Zn", "4e", 0, 0.25, 0.641], ["Sn", "4a", 0, 0, 0], ["O", "8h", 0, 0.0168, 0.2348], ["O", "8i", 0.2332, 0.25, 0.0008]], "relaxed_in": "r²SCAN", "starting_structure": "a calculated one from the Materials Project"}, "values": {"host_band_gap_eV": 2.82, "stable_charges": [1, 0, -1], "transition_levels": [{"charges": "+1/0", "above_valence_band_eV": 0.71, "below_conduction_band_eV": 2.11}, {"charges": "0/-1", "above_valence_band_eV": 1.67, "below_conduction_band_eV": 1.15}], "formation_energy_with_fermi_level_at_valence_band_top_eV": {"+1": 0.41, "0": 1.12, "-1": 2.79, "-2": 5.9}, "formation_energy_with_fermi_level_in_mid_gap_eV": 1.12, "growth_for_these_energies": {"favours_the_defect": "most", "chemical_potentials_from_elements_at_0_K_eV": {"Co": -1.96, "Sn": -3.41}, "in_equilibrium_with": ["the phases into which the crystal would decompose, in its place", "O₂ gas at 1000 K and 1 bar", "solid ZnO from the Materials Project", "solid ZnCo₂O₄ from the Materials Project"]}, "unpaired_electrons": {"+1": 2, "0": 1, "-1": 0}, "capture_of_a_carrier": {"charge_before": -1, "captures": "hole", "zero_phonon_line_eV": 1.67, "relaxation_energy_eV": 0.55, "mean_phonon_energy_meV": 57, "huang_rhys_factor": 9.6, "classical_barrier_to_nonradiative_capture_eV": 0.57, "emission_peak_if_radiative_eV": 1.12, "emission_width_at_300_K_eV": 0.47}}, "ground_state": {"method": "r²SCAN", "program": "our DFT code", "energy_above_hull_meV_per_atom": 19, "magnetic_order": "none"}, "notes_on_the_results": {"notes": ["Aligned by the mean electrostatic potential, HSE06's valence-band top lies 0.95 eV below r²SCAN's, and its conduction-band bottom 0.29 eV above r²SCAN's, whose gap is 1.58 eV with the supercell's settings. These values leave out spin–orbit coupling, which hardly changes the ground state's gap. Unless it is said below, a deep level stays put while those edges move, so its depth changes by that edge's shift.", "At a charge of −1, it has 6 O at 1.94 to 1.97 Å, where Sn had 6 O at 2.04 to 2.09 Å. At a charge of 0, with one unpaired electron and 66% of the atoms' spin on one Co, it has 6 O at 1.87 to 1.95 Å, where Sn had 6 O at 2.04 to 2.09 Å. At a charge of +1, with two unpaired electrons and 47% of the atoms' spin on one Co, it has 6 O at 1.83 to 1.94 Å, where Sn had 6 O at 2.04 to 2.09 Å.", "These energies put the crystal 19 meV per atom above its competing phases of other formulas, which is within the functional's error, so it is taken as level with them, which narrows the chemical potentials' range or fixes them.", "At a charge of −1 the defect can capture a hole from the valence-band top, which frees 1.67 eV. The atoms then move, by 1.1 amu^½ Å in mass-weighted distance, and give 0.55 eV to phonons, so the emission peaks at 1.12 eV. Of that relaxation, 0.30 eV is the correction for the cell's size, mostly for the ions' polarisation beyond it. The motion and its forces are only those within the cell. By the forces that set off that motion, the phonons' mean energy is 57 meV, and so the Huang–Rhys factor is 9.6. That makes the band 0.42 eV wide at half its height in the cold, and 0.47 eV at 300 K. The two states' parabolas cross 0.57 eV up, which is the classical barrier to capture without light. Any error in HSE06's gap passes into these energies. Stiff modes rule the phonons' mean energy, so the Huang–Rhys factor is a lower bound. This isn't the light of a transition within Co's own d or f shells, which wasn't calculated. The hole is taken from its band's edge, though by this method it first traps itself in this crystal, by perhaps 0.28 eV, which would lower the zero-phonon line by as much. In our tests in GaN, this method's emission peaks were 0.15 to 0.9 eV too low.", "At a charge of −3 at least one starting structure didn't settle, or rearranged the whole cell, and is left out. Where Co has a partly filled d or f shell, its levels are less sure, since r²SCAN misplaces such a shell.", "O₂ is taken as no richer than at 1000 K and 1 bar, and all else is at 0 K. With the Fermi level less than 0.03 eV below the conduction-band bottom its energy is below zero, so it would form until it had pushed the Fermi level back.", "The level (+1/0) lies inside r²SCAN's own valence band, and would leave the gap if it moved with that edge to HSE06's. Only the nearest neighbours are listed, so longer bonds may be left out. HSE06 often makes so wide a gap too narrow, by a few tenths of an eV or, in the widest, by over 2 eV, so levels may lie further from one edge or both than is given, and one just inside the true gap may be missed. The edges' error also passes into the formation energies of charged states, and of those with a shallow or localised carrier.", "The remaining notes are on the crystal's structure and ground state.", "Learned potentials relaxed some other structures of this formula and put them higher, and DFT didn't calculate them, so one may still be lower."]}, "run_times": {"this_property": ["Our DFT code, r²SCAN single point (14 atoms, 4×4×4 k-mesh): 7 s on 4 vCPUs (AMD EPYC).", "Our DFT code, HSE06 single point (14 atoms, 4×4×4 k-mesh): 36 s on 16 vCPUs (AMD EPYC).", "Our DFT code, r²SCAN single point with band energies (14 atoms, 5×5×5 k-mesh, bands at 4 k-points): 9 s on 4 vCPUs (AMD EPYC).", "Our DFT code, r²SCAN DFPT Γ-point phonons, permittivity and Born charges with their ground state (14 atoms, 5×5×5 k-mesh, further k-points of its own for the field's response): 59 s on 16 vCPUs (AMD EPYC).", "pydefect, finite-size charge corrections, 24 runs: 2 to 3 s each on 4 vCPUs, summing to 52 s.", "Its runs, timed or not, include those on the perfect crystal, and any on an element, but not those behind its hull of competing phases."]}}